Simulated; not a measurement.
{"formula": "KSb", "space_group": "P2_1/c", "property": "the band gap in LAK, TASK, mTASK or HLE17, semilocal stand-ins for a hybrid", "method": {"name": "a meta-GGA made for gaps, starting from the crystal as relaxed in r²SCAN+rVV10", "program": "VASP 6.6.1", "settings": {"functional": "mTASK"}, "run_in": "mTASK", "in_general": "Each meta-GGA is self-consistent on the ground state's structure and magnetic order, without spin–orbit coupling. In our tests against measured gaps, mean errors for s–p semiconductors and wide-gap insulators were: TASK +0.1 and −0.5 eV, mTASK +0.4 and +0.5, LAK −0.2 and −2.4, HLE17 −0.3 and −1.7, and r²SCAN −0.6 and −2.5. All were low for oxides with empty d shells, and TASK averaged −0.7 in oxides and fluorides. VASP gives the levels, and our own scripts find the band edges. Any check in GPAW calls Libxc through a wrapper of our own for LAK and HLE17, and makes some of its PAW files afresh.", "caveats": ["Where Na or a heavier alkali is a main cation, and any other metal is Bi or of groups 1 and 2, mTASK can make a gap far too wide."]}, "notes": ["Where Na or a heavier alkali is a main cation, and any other metal is Bi or of groups 1 and 2, mTASK can make a gap far too wide. TASK gives CsK₂Sb 2.9 eV, and mTASK 3.4, for a measured 1.2 (as quoted by Aryal et al., 2025). In our 19 such crystals to which r²SCAN gives under 3.5 eV, TASK lay 1.1 eV over HSE06 on average, though HSE06 may itself be too low."], "values": {"band_gap_in_mTASK_in_eV": 1.74, "excess_of_the_least_direct_gap_over_the_band_gap_in_mTASK_in_eV": 0.01}, "structure": {"cell": {"a": 7.149, "b": 6.932, "c": 13.352, "beta": 115.02}, "sites": [["K", "4e", 0.2205, 0.0992, 0.3313], ["K", "4e", 0.2403, 0.6675, 0.5325], ["Sb", "4e", 0.3175, 0.1677, 0.6217], ["Sb", "4e", 0.3207, 0.5995, 0.2869]], "relaxed_in": "r²SCAN+rVV10", "starting_structure": "a measured one from the Crystallography Open Database"}, "notes_on_the_results": {"notes": ["Band gap in mTASK, by VASP, on the structure that r²SCAN+rVV10 gave: 1.74 eV, indirect, from Γ to a point near k = (0.24, 0, 0.01). At their nearest, the two edges' k-points lie 0.23 Å⁻¹ apart. The least direct gap is 1.75 eV, at a point near k = (0.2, 0, −0.02). Here k is in the reciprocal axes of the conventional cell.", "Band gap in r²SCAN+rVV10 itself, by our DFT code in the ground state: 0.94 eV, indirect, from a point near k = (0.12, 0, 0.25) to a point near k = (0.25, 0, −0.06)."]}, "run_times": {"this_calculation": ["VASP, mTASK ground state and band-edge search (16 atoms, 36 k-points): 19 min on 16 vCPUs (AMD EPYC)."]}}